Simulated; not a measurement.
{"series": "Capture at the (-1/-2) level of Mg_Ga in wurtzite GaN, alone and with a neighbouring defect", "what_changes": "the neighbour", "about": "These values are gathered from the members' own records, and the series may have further members that aren't given here. A pair of members is compared in the methods that have both. The methods disagree on it if two put it in opposite orders, each by more than any stated margin, and it's otherwise too close to tell if one is within that margin. Signs are counted likewise. A percentage is null where the mean size is within the margin. Agreement between methods doesn't show that they're right.", "quantities": [{"quantity": "the level above the valence band, in eV", "methods_and_checks": ["DFT, in supercells of 120 to 224 sites, with the screened hybrid HSE06, r²SCAN with 1/ε∞ of exact exchange (DD-r²SCAN), the middle-range hybrid HISS and plain r²SCAN. Each has its own band edges and its own curves, along the line between the two charges' minima. A small v is a vacancy. HSE06's levels passed their lab check, missing 55 measured ones, mostly in Si, Ge and GaN, by 0.13 eV on average (10% of the gap), while HISS's and r²SCAN's failed it. HSE06's differences within a host missed by 0.14 eV, nearly their own mean size, its only three in oxides were about 0.4 eV too shallow, and no gate oxide or silicon nitride was checked."], "members": [{"member": "Mg_Ga–v_Ga", "note": "Its own record has further notes.", "HSE06": 1.67, "DD-r²SCAN": 1.96, "HISS": 2.1, "r²SCAN": 1.24}, {"member": "Li_Ga–Mg_Ga", "note": "Its own record has further notes.", "DD-r²SCAN": 1.28, "HISS": 1.41, "r²SCAN": 0.57}, {"member": "Be_Ga–Mg_Ga", "note": "Its own record has further notes.", "HSE06": 0.93, "DD-r²SCAN": 1.2, "HISS": 1.31}, {"member": "Mg_Ga–F_i", "HSE06": 1.38, "DD-r²SCAN": 1.65, "HISS": 1.82}, {"member": "Mg_Ga–Mg_Ga", "note": "Its own record has further notes.", "HSE06": 0.89, "DD-r²SCAN": 1.16, "HISS": 1.28, "r²SCAN": 0.51}, {"member": "Ca_Ga–Mg_Ga", "note": "Its own record has further notes.", "DD-r²SCAN": 1.57, "HISS": 1.69, "r²SCAN": 0.82}, {"member": "Mg_Ga–Mn_Ga", "note": "Its own record has further notes.", "HSE06": 2.25, "DD-r²SCAN": 2.4, "HISS": 2.35, "r²SCAN": 2.03}, {"member": "Mg_Ga–Zn_Ga", "note": "Its own record has further notes.", "HSE06": 1.02, "DD-r²SCAN": 1.29, "HISS": 1.37, "r²SCAN": 0.71}, {"member": "Cd_Ga–Mg_Ga", "note": "Its own record has further notes.", "DD-r²SCAN": 1.41, "HISS": 1.49}]}, {"quantity": "the mean of the two charges' relaxation energies, in eV", "methods_and_checks": ["DFT, in supercells of 120 to 224 sites, with the screened hybrid HSE06, r²SCAN with 1/ε∞ of exact exchange (DD-r²SCAN), the middle-range hybrid HISS and plain r²SCAN. Each has its own band edges and its own curves, along the line between the two charges' minima. A small v is a vacancy. These missed their lab check: 20 in HSE06, mostly in GaN, were too large by 0.17 eV on average (53% of their mean), as an offset and not a factor, though changes within a host were good to 28%."], "members": [{"member": "Mg_Ga–v_Ga", "note": "Its own record has further notes.", "HSE06": 0.5, "HISS": 0.7, "r²SCAN": 0.37}, {"member": "Li_Ga–Mg_Ga", "note": "Its own record has further notes. HSE06's and DD-r²SCAN's rest on an extended curve.", "HSE06": 0.65, "DD-r²SCAN": 0.72, "r²SCAN": 0.23}, {"member": "Be_Ga–Mg_Ga", "note": "Its own record has further notes. HSE06's, DD-r²SCAN's and r²SCAN's rest on an extended curve.", "HSE06": 0.59, "DD-r²SCAN": 0.66, "HISS": 0.82}, {"member": "Mg_Ga–F_i", "note": "HSE06's, DD-r²SCAN's and r²SCAN's rest on an extended curve.", "HSE06": 1.25, "DD-r²SCAN": 1.29, "HISS": 1.39, "r²SCAN": 1.12}, {"member": "Mg_Ga–Mg_Ga", "note": "Its own record has further notes. HSE06's, DD-r²SCAN's and r²SCAN's rest on an extended curve."}, {"member": "Ca_Ga–Mg_Ga", "note": "Its own record has further notes. r²SCAN's rests on an extended curve.", "DD-r²SCAN": 0.66, "HISS": 0.73, "r²SCAN": 0.46}, {"member": "Mg_Ga–Mn_Ga", "note": "Its own record has further notes.", "HSE06": 0.71, "DD-r²SCAN": 0.71}, {"member": "Mg_Ga–Zn_Ga", "note": "Its own record has further notes.", "HSE06": 0.46, "HISS": 0.69}, {"member": "Cd_Ga–Mg_Ga", "note": "Its own record has further notes.", "HSE06": 0.47, "DD-r²SCAN": 0.51, "r²SCAN": 0.31}]}, {"quantity": "the classical barrier to capturing an electron, in eV, where the level is in the gap and the curves give one under 2.5", "methods_and_checks": ["DFT, in supercells of 120 to 224 sites, with the screened hybrid HSE06, r²SCAN with 1/ε∞ of exact exchange (DD-r²SCAN), the middle-range hybrid HISS and plain r²SCAN. Each has its own band edges and its own curves, along the line between the two charges' minima. A small v is a vacancy. These missed their lab check: half of 16 in HSE06 were 0.12 to 2.3 eV where the measured activation energy is under 0.09, so a high one doesn't show that the real capture is slow."], "members": [{"member": "Mg_Ga–v_Ga", "note": "Its own record has further notes. HSE06's, DD-r²SCAN's, HISS's and r²SCAN's rest on an extended curve."}, {"member": "Li_Ga–Mg_Ga", "note": "Its own record has further notes. HSE06's, DD-r²SCAN's, HISS's and r²SCAN's rest on an extended curve."}, {"member": "Be_Ga–Mg_Ga", "note": "Its own record has further notes."}, {"member": "Mg_Ga–F_i", "HSE06": 0.03, "DD-r²SCAN": 0.07, "r²SCAN": 0.0}, {"member": "Mg_Ga–Mg_Ga", "note": "Its own record has further notes."}, {"member": "Ca_Ga–Mg_Ga", "note": "Its own record has further notes."}, {"member": "Mg_Ga–Mn_Ga", "note": "Its own record has further notes.", "HSE06": 0.02, "DD-r²SCAN": 0.09, "r²SCAN": 0.04}, {"member": "Mg_Ga–Zn_Ga", "note": "Its own record has further notes."}, {"member": "Cd_Ga–Mg_Ga", "note": "Its own record has further notes."}]}, {"quantity": "the classical barrier to capturing a hole, in eV, where the level is in the gap and the curves give one under 2.5", "methods_and_checks": ["DFT, in supercells of 120 to 224 sites, with the screened hybrid HSE06, r²SCAN with 1/ε∞ of exact exchange (DD-r²SCAN), the middle-range hybrid HISS and plain r²SCAN. Each has its own band edges and its own curves, along the line between the two charges' minima. A small v is a vacancy. These missed their lab check: half of 16 in HSE06 were 0.12 to 2.3 eV where the measured activation energy is under 0.09, so a high one doesn't show that the real capture is slow."], "members": [{"member": "Mg_Ga–v_Ga", "note": "Its own record has further notes. HISS's and r²SCAN's rest on an extended curve. In HSE06 the carrier moves to other atoms on the way to the valence band, and the curves follow it."}, {"member": "Li_Ga–Mg_Ga", "note": "Its own record has further notes. HSE06's, DD-r²SCAN's, HISS's and r²SCAN's rest on an extended curve."}, {"member": "Be_Ga–Mg_Ga", "note": "Its own record has further notes. HSE06's, DD-r²SCAN's, HISS's and r²SCAN's rest on an extended curve."}, {"member": "Mg_Ga–F_i", "note": "HSE06's, DD-r²SCAN's, HISS's and r²SCAN's rest on an extended curve.", "HSE06": 0.05, "r²SCAN": 0.0}, {"member": "Mg_Ga–Mg_Ga", "note": "Its own record has further notes. HSE06's, DD-r²SCAN's, HISS's and r²SCAN's rest on an extended curve."}, {"member": "Ca_Ga–Mg_Ga", "note": "Its own record has further notes. HSE06's, DD-r²SCAN's, HISS's and r²SCAN's rest on an extended curve."}, {"member": "Mg_Ga–Mn_Ga", "note": "Its own record has further notes. HSE06's, DD-r²SCAN's, HISS's and r²SCAN's rest on an extended curve."}, {"member": "Mg_Ga–Zn_Ga", "note": "Its own record has further notes. HSE06's, DD-r²SCAN's, HISS's and r²SCAN's rest on an extended curve."}, {"member": "Cd_Ga–Mg_Ga", "note": "Its own record has further notes. HSE06's, DD-r²SCAN's, HISS's and r²SCAN's rest on an extended curve."}]}]}